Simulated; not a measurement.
{"formula": "BaBi2O6", "space_group": "Fddd", "property": "surface energy and band edges", "of": {"face": "(0 1 0)", "termination": "BaBi2O6, with BaBi2O6 at 2.03 Å beneath it as cut"}, "method": {"name": "r²SCAN on a slab, with HSE06 for the band edges that are marked so", "program": "dft", "known_error": "In our tests on ten faces, ionisation energies were on average 0.4 eV off in HSE06 and 0.8 in r²SCAN, and up to 1.1 and 1.7 too low (MgO), and seven faces' affinities 0.3 and 0.4 eV off on average, and up to 0.9 and 1.2; the surface energy is untested."}, "notes": ["The band edges are the crystal's own, and leave out the face's states in the gap.", "The cut breaks 5.2 Ba–O (2.76 Å) and 5.2 Bi–O (2.12 Å) bonds per nm², for the two new faces together.", "The slab is bare and stoichiometric. A learned potential (PET-OMat) chose its cut and starting positions, from which r²SCAN relaxed it, with its middle held. A reconstruction may have been missed.", "The remaining notes are on the crystal's structure and ground state.", "The gap in r²SCAN is typically 20 to 30% too narrow, by our tests."], "values": {"surface_energy_J_per_m2": 0.75, "ionisation_energy_eV": 6.77, "electron_affinity_eV": 5.16, "ionisation_energy_hse06_eV": 7.49, "electron_affinity_hse06_eV": 4.99, "gap_at_face_eV": 1.5, "filled_surface_states_above_valence_top_eV": 0.12, "tensile_surface_stress_averaged_over_directions_N_per_m": 0.5, "outer_atoms_move_out_from_slab_middle_A": {"O": {"least": 0.0, "greatest": 0.23}, "Ba": -0.18, "Bi": -0.07}}, "structure": {"origin_choice": 2, "cell": {"a": 7.96, "b": 8.138, "c": 19.291}, "sites": [["Ba", "8a", 0.125, 0.125, 0.125], ["Bi", "16g", 0.125, 0.125, 0.5403], ["O", "16e", 0.4572, 0.125, 0.125], ["O", "32h", 0.087, 0.3695, 0.027]], "relaxed_in": "r²SCAN", "starting_structure": "a guess, made by putting other elements into another crystal's structure, and relaxing or resizing it with learned potentials", "slab": {"atoms": 90, "thickness_A": 20.3, "surface_cell": {"a": 7.96, "b": 10.43, "gamma": 112.4}}}, "ground_state": {"method": "r²SCAN", "program": "dft", "energy_above_hull_meV_per_atom": 24, "magnetic_order": "none"}, "notes_on_the_results": {"notes": ["The values leave out spin–orbit coupling, which takes the crystal's gap from 1.61 to 1.64 eV, and can move both band edges.", "The remaining notes are on the crystal's structure and ground state.", "The crystal lies 24 meV per atom above another structure of this formula, one built by analogy with a form of SrBi₂O₆, in space group P-31m."]}, "run_times": {"this_property": ["The learned potential PET-OMat, first guess at the structure, which DFT may not use (18 atoms): 8 s on 4 vCPUs (AMD EPYC).", "The learned potential PET-OMat, screening and relaxations of candidate slabs, 3 runs (at most 128 atoms): from 65 s (1 face) to 7.0 min (13 faces) on 16 vCPUs, summing to 11 min.", "r²SCAN relaxation in a fixed cell, 9 runs (cell with vacuum): from 21 s (36 atoms, 6 k-points, 5 steps) to 2.8 min (54 atoms, 28 k-points, 10 steps) on 16 vCPUs (AMD EPYC), summing to 8.4 min.", "r²SCAN single point, 13 runs: from 10 s (36 atoms, 6 k-points, cell with vacuum) to 80 s (54 atoms, 60 k-points, cell with vacuum) on 16 vCPUs (AMD EPYC), summing to 7.3 min.", "r²SCAN single point, 3 runs (18 atoms): from 12 s (36 k-points) to 17 s (40 k-points) on 4 vCPUs (AMD EPYC), summing to 45 s.", "r²SCAN single point with band energies, 3 runs (cell with vacuum): from 51 s (54 atoms, 8 k-points, bands at 22 k-points) to 94 s (90 atoms, 6 k-points, bands at 14 k-points) on 16 vCPUs (AMD EPYC), summing to 3.7 min.", "r²SCAN single point with band energies (18 atoms, 32 k-points, bands at 1 k-point): 12 s on 4 vCPUs (AMD EPYC).", "HSE06 single point, 5 runs: from 14 s (18 atoms, 32 k-points) to 2.0 min (36 atoms, 8 k-points, cell with vacuum) on 16 vCPUs (AMD EPYC), summing to 6.7 min.", "Together these used 9.9 vCPU-hours.", "These runs were for 4 cuts of its faces together."]}}